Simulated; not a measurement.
{"formula": "Ca2PdAl3", "space_group": "P6_3/mmc", "property": "electric field gradients and quadrupole couplings", "method": {"name": "r²SCAN", "program": "our DFT code", "known_error": "In our tests on 74 crystals, 83 quadrupole couplings of various elements lay typically 10% from the measured ones, and within 25% four times in five, though small ones can be far off."}, "notes": ["The gradients are for atoms at rest. Vzz is the tensor's principal value of largest size. A coupling is the size of eQVzz/h, for the isotope's tabulated quadrupole moment Q (Stone, IAEA, INDC(NDS)-0833, 2021).", "The gradient at Pd is what is left of large parts that cancel. In our repeats of gradients over 0.3 × 10²¹ V/m² that passed our other checks, our DFT code's and VASP's sizes differed by over a quarter at 3 of 36 sites of Pd and 12 of 55 of Pt."], "caution": "Some of these results are doubtful; see the notes after them.", "structure": {"cell": {"a": 5.593, "c": 8.895}, "sites": [["Ca", "4f", "1/3", "2/3", 0.0589], ["Pd", "2a", 0, 0, 0], ["Al", "6h", 0.8365, 0.673, 0.25]], "relaxed_in": "r²SCAN", "starting_structure": "a calculated one from the Alexandria database"}, "values": {"sites": {"Ca": {"Vzz_1e21_V_per_m2": 1.01, "asymmetry": 0.0, "isotope": "43Ca", "quadrupole_coupling_size_MHz": 0.991, "highest_NQR_line_MHz": 0.212}, "Pd": {"Vzz_1e21_V_per_m2": -0.73, "asymmetry": 0.0, "isotope": "105Pd", "quadrupole_coupling_size_MHz": 11.7, "highest_NQR_line_MHz": 3.51}, "Al": {"Vzz_1e21_V_per_m2": -1.21, "asymmetry": 0.45, "Vzz_axis": "along c", "isotope": "27Al", "quadrupole_coupling_size_MHz": 4.29, "highest_NQR_line_MHz": 1.24}}}, "ground_state": {"method": "r²SCAN", "program": "our DFT code", "energy_above_hull_meV_per_atom": 0, "magnetic_order": "none"}, "notes_on_the_results": {"notes": ["By Löwdin's projections, Al's p orbital along the axis of Vzz holds 0.94 electrons, and the two across it 0.76 each on average. These counts move charge from anions to cations, so they compare only between sites with like neighbours, and to about 0.03 electron. In our tests an imbalance of under 0.2 electron followed the gradient poorly.", "At Ca and Pd, a coarser mesh of k-points may change the gradient by up to a quarter, or by 0.04 × 10²¹ V/m² where it is small."]}, "run_times": {"this_property": ["Our DFT code, r²SCAN single point with electric field gradients (12 atoms, 1,008 k-points): 6 s on 16 vCPUs (AMD EPYC).", "Our DFT code, r²SCAN single point with electric field gradients (12 atoms, 486 k-points): 12 s on 4 vCPUs (AMD EPYC).", "Our DFT code, r²SCAN single point (12 atoms, 486 k-points): 22 s on 4 vCPUs (AMD EPYC).", "Together these used 3.9 vCPU-minutes."]}}